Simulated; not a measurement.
{"material": "amorphous Si₀.₈In₀.₂O₁.₉ on 4H-SiC", "family": "amorphous insulators on GaN and silicon carbide", "design": {"channel": "4H-SiC", "host": "Si", "guest": "In", "share": 0.2, "nitrogen": 0}, "what": "one periodic stack of amorphous Si₀.₈In₀.₂O₁.₉ and 4H-SiC(0001), with two interfaces", "formula": "In8C120H24O88Si152", "method": "Quenched from the melt with the learned potential PET-MAD, and partly relaxed in r²SCAN with the channel's inner planes held. The barriers use this stack's line-up, HSE06 edges for the channel, and dielectric-dependent PBE0 edges for the vibrating glass. The channel is two mirrored halves, whose backs are capped with hydrogen and face each other across a gap.", "check_against_measurements": {"summary": "Barriers for holes were compared with 18 photoemission values from three groups, mostly of simple oxides on GaN. A change of insulator within one group's values was 0.63 eV off, against 1.03 eV for predicting no change, but among the metal oxides alone it was hardly better than predicting no change. Barriers for electrons failed the same check (1.6 eV off, no better than no change), and oxynitrides, the interface's own dipole and the other properties are unchecked.", "properties": {"barrier for holes": {"bar": "missed, with an error in a change of 0.63 eV, where 0.5 was allowed and predicting no change gives 1.03", "least_change_taken_as_resolved": "0.65 eV"}}, "failed": {"barrier for electrons": "an error in a change of 1.63 eV, against a bar of 0.50 and 1.60 for predicting no change"}}, "known_limit": "Against 12 measured cases on GaN and SiC, ten of this method's conduction edges were within about 0.8 eV, as often high as low. MgO's was about 3 eV too low, and that of an oxide of Al and Ti 1.5 eV too high. So a change in the barrier for electrons between insulators was no better than predicting none.", "caveats": ["By our own rule, a cell is partly crystallised if its cations' strongest Bragg peak is over half a perfect crystal's. Glassy ones have 0.15 to 0.4 of it, and some lie between.", "The hybrid's gaps of these glasses can miss those of real films by about 2 eV either way. Silica's is 9.9 eV against a measured 8.9 (Afanas'ev and Stesmans, 2000), and MgO's barriers on GaN are 2.3 eV for holes and 0.1 for electrons, against a measured 1.2 and 2.8 (Supardan and colleagues, 2019)."], "against_photoemission": "This very pair wasn't compared. In the check's SiO₂ on 4H-SiC, the insulator's conduction edge over the channel's valence edge is 0.13 eV above one group's measured value, and the barrier for holes is 0.88 eV above one group's measured value. This design may miss by another amount.", "quench_ps": 13.8, "partly_crystallised": false, "strongest_bragg_peak_of_the_cations": 0.235, "barriers_ev": {"electrons": 0.66, "holes": 3.294}, "r2scan_gap_at_one_k_point_ev": 2.454, "largest_force_left_ev_angstrom": 0.076, "structure_from_learned_potential": {"lattice_angstrom": [[9.228, 5.328, 0.0], [-9.228, 5.328, 0.0], [0.0, 0.0, 47.851]], "sites_fractional": [["Si", 0.9953, 0.5026, 0.5715], ["Si", 0.1686, 0.8296, 0.574], ["Si", 0.0006, 0.0113, 0.5752], ["Si", 0.1726, 0.348, 0.5729], ["Si", 0.3397, 0.6724, 0.5709], ["Si", 0.331, 0.1691, 0.5723], ["Si", 0.4995, 0.4965, 0.5735], ["Si", 0.6655, 0.8365, 0.5716], ["Si", 0.5011, 0.0025, 0.5712], ["Si", 0.657, 0.3303, 0.5733], ["Si", 0.8305, 0.669, 0.5735], ["Si", 0.8349, 0.1702, 0.5733], ["C", 0.1672, 0.666, 0.559], ["C", 0.331, 0.0003, 0.5604], ["C", 0.1659, 0.1735, 0.5606], ["C", 0.3394, 0.5056, 0.5589], ["C", 0.502, 0.838, 0.5572], ["C", 0.4966, 0.3328, 0.5582], ["C", 0.6646, 0.6673, 0.5603], ["C", 0.8341, 0.003, 0.5598], ["C", 0.6686, 0.1703, 0.56], ["C", 0.8267, 0.5, 0.5599], ["C", 0.0021, 0.8389, 0.5624], ["C", 0.0001, 0.337, 0.5598], ["Si", 0.1668, 0.6667, 0.5199], ["Si", 0.3324, 0.9996, 0.5204], ["Si", 0.1662, 0.1679, 0.5206], ["Si", 0.3347, 0.5007, 0.5198], ["Si", 0.5004, 0.834, 0.5191], ["Si", 0.4995, 0.3334, 0.5197], ["Si", 0.6659, 0.6662, 0.5204], ["Si", 0.8337, 0.0006, 0.5203], ["Si", 0.6673, 0.1675, 0.5203], ["Si", 0.8314, 0.4997, 0.5203], ["Si", 0.0005, 0.8349, 0.5212], ["Si", 0.0, 0.3338, 0.5202], ["C", 0.1667, 0.5, 0.507], ["C", 0.3333, 0.8333, 0.507], ["C", 0.1667, 1.0, 0.507], ["C", 0.3333, 0.3333, 0.507], ["C", 0.5, 0.6667, 0.507], ["C", 0.5, 0.1667, 0.507], ["C", 0.6667, 0.5, 0.507], ["C", 0.8333, 0.8333, 0.507], ["C", 0.6667, 1.0, 0.507], ["C", 0.8333, 0.3333, 0.507], ["C", 0.0, 0.6667, 0.507], ["C", 0.0, 0.1667, 0.507], ["Si", 0.1667, 0.5, 0.4675], ["Si", 0.3333, 0.8333, 0.4675], ["Si", 0.1667, 1.0, 0.4675], ["Si", 0.3333, 0.3333, 0.4675], ["Si", 0.5, 0.6667, 0.4675], ["Si", 0.5, 0.1667, 0.4675], ["Si", 0.6667, 0.5, 0.4675], ["Si", 0.8333, 0.8333, 0.4675], ["Si", 0.6667, 1.0, 0.4675], ["Si", 0.8333, 0.3333, 0.4675], ["Si", 0.0, 0.6667, 0.4675], ["Si", 0.0, 0.1667, 0.4675], ["C", 0.1667, 0.6667, 0.4543], ["C", 0.3333, 0.0, 0.4543], ["C", 0.1667, 0.1667, 0.4543], ["C", 0.3333, 0.5, 0.4543], ["C", 0.5, 0.8333, 0.4543], ["C", 0.5, 0.3333, 0.4543], ["C", 0.6667, 0.6667, 0.4543], ["C", 0.8333, 0.0, 0.4543], ["C", 0.6667, 0.1667, 0.4543], ["C", 0.8333, 0.5, 0.4543], ["C", 0.0, 0.8333, 0.4543], ["C", 0.0, 0.3333, 0.4543], ["Si", 0.1667, 0.6667, 0.4148], ["Si", 0.3333, 0.0, 0.4148], ["Si", 0.1667, 0.1667, 0.4148], ["Si", 0.3333, 0.5, 0.4148], ["Si", 0.5, 0.8333, 0.4148], ["Si", 0.5, 0.3333, 0.4148], ["Si", 0.6667, 0.6667, 0.4148], ["Si", 0.8333, 0.0, 0.4148], ["Si", 0.6667, 0.1667, 0.4148], ["Si", 0.8333, 0.5, 0.4148], ["Si", 0.0, 0.8333, 0.4148], ["Si", 0.0, 0.3333, 0.4148], ["C", 1.0, 0.5, 0.4018], ["C", 0.1667, 0.8333, 0.4018], ["C", 0.0, 0.0, 0.4018], ["C", 0.1667, 0.3333, 0.4018], ["C", 0.3333, 0.6667, 0.4018], ["C", 0.3333, 0.1667, 0.4018], ["C", 0.5, 0.5, 0.4018], ["C", 0.6667, 0.8333, 0.4018], ["C", 0.5, 1.0, 0.4018], ["C", 0.6667, 0.3333, 0.4018], ["C", 0.8333, 0.6667, 0.4018], ["C", 0.8333, 0.1667, 0.4018], ["Si", 1.0, 0.5, 0.3622], ["Si", 0.1667, 0.8333, 0.3622], ["Si", 0.0, 0.0, 0.3622], ["Si", 0.1667, 0.3333, 0.3622], ["Si", 0.3333, 0.6667, 0.3622], ["Si", 0.3333, 0.1667, 0.3622], ["Si", 0.5, 0.5, 0.3622], ["Si", 0.6667, 0.8333, 0.3622], ["Si", 0.5, 1.0, 0.3622], ["Si", 0.6667, 0.3333, 0.3622], ["Si", 0.8333, 0.6667, 0.3622], ["Si", 0.8333, 0.1667, 0.3622], ["C", 0.1667, 0.6667, 0.349], ["C", 0.3333, 0.0, 0.349], ["C", 0.1667, 0.1667, 0.349], ["C", 0.3333, 0.5, 0.349], ["C", 0.5, 0.8333, 0.349], ["C", 0.5, 0.3333, 0.349], ["C", 0.6667, 0.6667, 0.349], ["C", 0.8333, 0.0, 0.349], ["C", 0.6667, 0.1667, 0.349], ["C", 0.8333, 0.5, 0.349], ["C", 0.0, 0.8333, 0.349], ["C", 0.0, 0.3333, 0.349], ["H", 0.1667, 0.6667, 0.3267], ["H", 0.3333, 0.0, 0.3267], ["H", 0.1667, 0.1667, 0.3267], ["H", 0.3333, 0.5, 0.3267], ["H", 0.5, 0.8333, 0.3267], ["H", 0.5, 0.3333, 0.3267], ["H", 0.6667, 0.6667, 0.3267], ["H", 0.8333, 0.0, 0.3267], ["H", 0.6667, 0.1667, 0.3267], ["H", 0.8333, 0.5, 0.3267], ["H", 0.0, 0.8333, 0.3267], ["H", 0.0, 0.3333, 0.3267], ["Si", 0.9999, 0.5037, 0.0008], ["Si", 0.1617, 0.8302, 0.9993], ["Si", 0.0008, 0.0007, 0.9989], ["Si", 0.1697, 0.3343, 0.9994], ["Si", 0.3361, 0.6668, 0.0022], ["Si", 0.3333, 0.1702, 0.9997], ["Si", 0.4997, 0.5003, 0.0007], ["Si", 0.6652, 0.8355, 0.0003], ["Si", 0.4976, 0.9964, 0.0008], ["Si", 0.6661, 0.3335, 0.9999], ["Si", 0.8308, 0.6664, 0.0002], ["Si", 0.8318, 0.1729, 0.9978], ["C", 0.168, 0.6683, 0.0134], ["C", 0.3302, 0.9997, 0.0115], ["C", 0.1658, 0.1669, 0.0131], ["C", 0.3329, 0.4994, 0.014], ["C", 0.5009, 0.8341, 0.015], ["C", 0.501, 0.3342, 0.0135], ["C", 0.6652, 0.6687, 0.0129], ["C", 0.8332, 0.0042, 0.0114], ["C", 0.6645, 0.1658, 0.0128], ["C", 0.8319, 0.5, 0.0135], ["C", 0.9986, 0.8332, 0.0131], ["C", 0.0012, 0.3352, 0.0116], ["Si", 0.1667, 0.6671, 0.0528], ["Si", 0.3324, 1.0, 0.0521], ["Si", 0.1664, 0.1666, 0.0524], ["Si", 0.3331, 0.4995, 0.053], ["Si", 0.5006, 0.8336, 0.0535], ["Si", 0.5003, 0.3334, 0.0527], ["Si", 0.6663, 0.6671, 0.0526], ["Si", 0.8333, 0.0012, 0.0518], ["Si", 0.6665, 0.1664, 0.0524], ["Si", 0.8328, 0.4999, 0.0527], ["Si", 1.0, 0.8335, 0.0524], ["Si", 0.0002, 0.3332, 0.052], ["C", 0.1667, 0.5, 0.0657], ["C", 0.3333, 0.8333, 0.0657], ["C", 0.1667, 1.0, 0.0657], ["C", 0.3333, 0.3333, 0.0657], ["C", 0.5, 0.6667, 0.0657], ["C", 0.5, 0.1667, 0.0657], ["C", 0.6667, 0.5, 0.0657], ["C", 0.8333, 0.8333, 0.0657], ["C", 0.6667, 1.0, 0.0657], ["C", 0.8333, 0.3333, 0.0657], ["C", 0.0, 0.6667, 0.0657], ["C", 0.0, 0.1667, 0.0657], ["Si", 0.1667, 0.5, 0.1052], ["Si", 0.3333, 0.8333, 0.1052], ["Si", 0.1667, 1.0, 0.1052], ["Si", 0.3333, 0.3333, 0.1052], ["Si", 0.5, 0.6667, 0.1052], ["Si", 0.5, 0.1667, 0.1052], ["Si", 0.6667, 0.5, 0.1052], ["Si", 0.8333, 0.8333, 0.1052], ["Si", 0.6667, 1.0, 0.1052], ["Si", 0.8333, 0.3333, 0.1052], ["Si", 0.0, 0.6667, 0.1052], ["Si", 0.0, 0.1667, 0.1052], ["C", 0.1667, 0.6667, 0.1184], ["C", 0.3333, 0.0, 0.1184], ["C", 0.1667, 0.1667, 0.1184], ["C", 0.3333, 0.5, 0.1184], ["C", 0.5, 0.8333, 0.1184], ["C", 0.5, 0.3333, 0.1184], ["C", 0.6667, 0.6667, 0.1184], ["C", 0.8333, 0.0, 0.1184], ["C", 0.6667, 0.1667, 0.1184], ["C", 0.8333, 0.5, 0.1184], ["C", 0.0, 0.8333, 0.1184], ["C", 0.0, 0.3333, 0.1184], ["Si", 0.1667, 0.6667, 0.1579], ["Si", 0.3333, 0.0, 0.1579], ["Si", 0.1667, 0.1667, 0.1579], ["Si", 0.3333, 0.5, 0.1579], ["Si", 0.5, 0.8333, 0.1579], ["Si", 0.5, 0.3333, 0.1579], ["Si", 0.6667, 0.6667, 0.1579], ["Si", 0.8333, 0.0, 0.1579], ["Si", 0.6667, 0.1667, 0.1579], ["Si", 0.8333, 0.5, 0.1579], ["Si", 0.0, 0.8333, 0.1579], ["Si", 0.0, 0.3333, 0.1579], ["C", 1.0, 0.5, 0.1709], ["C", 0.1667, 0.8333, 0.1709], ["C", 0.0, 0.0, 0.1709], ["C", 0.1667, 0.3333, 0.1709], ["C", 0.3333, 0.6667, 0.1709], ["C", 0.3333, 0.1667, 0.1709], ["C", 0.5, 0.5, 0.1709], ["C", 0.6667, 0.8333, 0.1709], ["C", 0.5, 1.0, 0.1709], ["C", 0.6667, 0.3333, 0.1709], ["C", 0.8333, 0.6667, 0.1709], ["C", 0.8333, 0.1667, 0.1709], ["Si", 1.0, 0.5, 0.2105], ["Si", 0.1667, 0.8333, 0.2105], ["Si", 0.0, 0.0, 0.2105], ["Si", 0.1667, 0.3333, 0.2105], ["Si", 0.3333, 0.6667, 0.2105], ["Si", 0.3333, 0.1667, 0.2105], ["Si", 0.5, 0.5, 0.2105], ["Si", 0.6667, 0.8333, 0.2105], ["Si", 0.5, 1.0, 0.2105], ["Si", 0.6667, 0.3333, 0.2105], ["Si", 0.8333, 0.6667, 0.2105], ["Si", 0.8333, 0.1667, 0.2105], ["C", 0.1667, 0.6667, 0.2237], ["C", 0.3333, 0.0, 0.2237], ["C", 0.1667, 0.1667, 0.2237], ["C", 0.3333, 0.5, 0.2237], ["C", 0.5, 0.8333, 0.2237], ["C", 0.5, 0.3333, 0.2237], ["C", 0.6667, 0.6667, 0.2237], ["C", 0.8333, 0.0, 0.2237], ["C", 0.6667, 0.1667, 0.2237], ["C", 0.8333, 0.5, 0.2237], ["C", 0.0, 0.8333, 0.2237], ["C", 0.0, 0.3333, 0.2237], ["H", 0.1667, 0.6667, 0.246], ["H", 0.3333, 0.0, 0.246], ["H", 0.1667, 0.1667, 0.246], ["H", 0.3333, 0.5, 0.246], ["H", 0.5, 0.8333, 0.246], ["H", 0.5, 0.3333, 0.246], ["H", 0.6667, 0.6667, 0.246], ["H", 0.8333, 0.0, 0.246], ["H", 0.6667, 0.1667, 0.246], ["H", 0.8333, 0.5, 0.246], ["H", 0.0, 0.8333, 0.246], ["H", 0.0, 0.3333, 0.246], ["O", 0.624, 0.1386, 0.9253], ["Si", 0.4937, 0.8258, 0.9542], ["O", 0.5003, 0.8542, 0.6504], ["Si", 0.2649, 0.4163, 0.7203], ["Si", 0.6584, 0.5703, 0.8656], ["In", 0.4921, 0.6666, 0.7596], ["In", 0.6929, 0.5626, 0.7973], ["O", 0.6557, 0.8482, 0.6914], ["O", 0.4958, 0.4669, 0.6077], ["O", 0.8207, 0.6716, 0.6072], ["Si", 0.0678, 0.7695, 0.8159], ["O", 0.2793, 0.755, 0.8792], ["O", 0.4891, 0.4896, 0.8723], ["O", 0.2259, 0.2571, 0.8048], ["O", 0.9037, 0.4065, 0.7316], ["Si", 0.5275, 0.8818, 0.8095], ["In", 0.5955, 0.0212, 0.6863], ["Si", 0.7917, 0.1905, 0.8051], ["O", 0.8266, 0.5804, 0.7661], ["O", 0.3625, 0.3477, 0.92], ["O", 0.216, 0.2721, 0.8742], ["O", 0.0023, 0.9978, 0.9653], ["O", 0.8127, 0.2374, 0.7731], ["Si", 0.9664, 0.4612, 0.8401], ["O", 0.7744, 0.744, 0.6567], ["O", 0.8294, 0.0198, 0.6527], ["O", 0.7316, 0.5375, 0.8928], ["O", 0.8267, 0.2004, 0.9638], ["O", 0.0062, 0.5985, 0.8196], ["O", 0.9501, 0.95, 0.6921], ["Si", 0.0847, 0.6494, 0.6265], ["O", 0.9993, 0.0451, 0.6092], ["O", 0.7351, 0.4768, 0.6471], ["In", 0.8856, 0.8252, 0.9398], ["Si", 0.0026, 0.4474, 0.704], ["O", 0.6245, 0.0556, 0.8085], ["O", 0.3603, 0.6809, 0.9681], ["O", 0.4009, 0.0119, 0.7553], ["O", 0.1494, 0.8763, 0.7036], ["O", 0.8529, 0.6898, 0.7135], ["O", 0.9684, 0.6689, 0.9208], ["Si", 0.3177, 0.3315, 0.778], ["Si", 0.0715, 0.6583, 0.9459], ["O", 0.1902, 0.8381, 0.7913], ["Si", 0.3436, 0.3402, 0.9529], ["O", 0.672, 0.3286, 0.9658], ["O", 0.4288, 0.811, 0.7792], ["O", 0.5033, 0.9861, 0.605], ["Si", 0.3143, 0.8752, 0.8551], ["Si", 0.8019, 0.8877, 0.6735], ["In", 0.5779, 0.0262, 0.8911], ["O", 0.7065, 0.7349, 0.7593], ["O", 0.4355, 0.2866, 0.6549], ["O", 0.7084, 0.127, 0.7216], ["O", 0.1731, 0.7989, 0.6078], ["O", 0.3691, 0.6967, 0.6047], ["O", 0.3112, 0.5385, 0.8975], ["O", 0.3849, 0.5938, 0.7209], ["O", 0.239, 0.3782, 0.7535], ["Si", 0.7441, 0.2646, 0.9438], ["Si", 0.836, 0.7098, 0.7475], ["O", 0.4703, 0.4909, 0.7838], ["O", 0.6995, 0.9714, 0.8688], ["Si", 0.4504, 0.1714, 0.7432], ["O", 0.0931, 0.4253, 0.8409], ["O", 0.9841, 0.5175, 0.6051], ["O", 0.1613, 0.5738, 0.6431], ["Si", 0.7602, 0.26, 0.7427], ["O", 0.3356, 0.4952, 0.6569], ["Si", 0.8096, 0.9126, 0.8761], ["Si", 0.8693, 0.5206, 0.9004], ["Si", 0.5063, 0.8459, 0.6175], ["Si", 0.7255, 0.361, 0.6709], ["O", 0.733, 0.7467, 0.8629], ["O", 0.9499, 0.0043, 0.8555], ["O", 0.1627, 0.856, 0.8434], ["O", 0.4834, 0.4833, 0.9667], ["O", 0.8392, 0.9128, 0.9086], ["O", 0.6237, 0.8039, 0.8087], ["Si", 0.1902, 0.4358, 0.6385], ["Si", 0.22, 0.7751, 0.7102], ["O", 0.9041, 0.1314, 0.8114], ["O", 0.8233, 0.6602, 0.9666], ["O", 0.4902, 0.9657, 0.9669], ["O", 0.1433, 0.8067, 0.9646], ["O", 0.3368, 0.1816, 0.6064], ["O", 0.0565, 0.273, 0.6471], ["Si", 0.34, 0.406, 0.8899], ["O", 0.9851, 0.8752, 0.7464], ["O", 0.3983, 0.8331, 0.8314], ["O", 0.6161, 0.3076, 0.6067], ["O", 0.3621, 0.2284, 0.761], ["O", 0.465, 0.8102, 0.9201], ["O", 0.1987, 0.3401, 0.9654], ["O", 0.1943, 0.3943, 0.6056], ["O", 0.9276, 0.7874, 0.8091], ["Si", 0.303, 0.8539, 0.7679], ["O", 0.6842, 0.5096, 0.8369], ["O", 0.8441, 0.3904, 0.9211], ["O", 0.6352, 0.1933, 0.6621], ["O", 0.6201, 0.2809, 0.7492], ["O", 0.9387, 0.5059, 0.8716], ["O", 0.6449, 0.8343, 0.9651], ["O", 0.6496, 0.8429, 0.6056], ["In", 0.1006, 0.2383, 0.8391], ["O", 0.9945, 0.6926, 0.6479], ["Si", 0.308, 0.6798, 0.9051], ["Si", 0.8282, 0.6471, 0.6404], ["In", 0.4328, 0.6846, 0.6789], ["O", 0.4139, 0.1542, 0.7094], ["O", 0.8484, 0.175, 0.6075], ["Si", 0.4788, 0.3153, 0.6217], ["O", 0.0006, 0.5205, 0.9668], ["O", 0.3508, 0.3509, 0.7033], ["O", 0.1134, 0.6168, 0.6981], ["O", 0.1133, 0.3813, 0.7059], ["O", 0.3392, 0.1951, 0.9658], ["O", 0.2197, 0.7419, 0.7434], ["O", 0.8887, 0.3966, 0.6784], ["In", 0.8446, 0.9173, 0.8173], ["Si", 0.939, 0.1315, 0.6294], ["O", 0.6295, 0.3926, 0.6943], ["Si", 0.9946, 0.8571, 0.7123], ["Si", 0.4549, 0.2965, 0.6893], ["O", 0.8199, 0.3199, 0.8267], ["O", 0.3821, 0.8417, 0.6978], ["O", 0.1851, 0.6395, 0.9277], ["O", 0.4218, 0.0305, 0.8682]]}, "structure_after_r2scan": {"lattice_angstrom": [[9.228, 5.328, 0.0], [-9.228, 5.328, 0.0], [0.0, 0.0, 47.851]], "sites_fractional": [["Si", 0.9954, 0.4995, 0.5713], ["Si", 0.1678, 0.8265, 0.574], ["Si", 0.0003, 0.0073, 0.5746], ["Si", 0.1714, 0.3442, 0.5723], ["Si", 0.3389, 0.6694, 0.5707], ["Si", 0.33, 0.1657, 0.5717], ["Si", 0.499, 0.4933, 0.5733], ["Si", 0.6656, 0.834, 0.5714], ["Si", 0.5005, 0.0005, 0.571], ["Si", 0.6575, 0.3274, 0.5728], ["Si", 0.8307, 0.6659, 0.5734], ["Si", 0.8343, 0.1664, 0.5732], ["C", 0.1668, 0.6636, 0.5589], ["C", 0.3303, 0.9974, 0.5602], ["C", 0.1653, 0.1706, 0.5602], ["C", 0.3389, 0.503, 0.5589], ["C", 0.5016, 0.8357, 0.5573], ["C", 0.4967, 0.3303, 0.558], ["C", 0.6647, 0.665, 0.5604], ["C", 0.8337, 0.0001, 0.5596], ["C", 0.6686, 0.1675, 0.5599], ["C", 0.8273, 0.4978, 0.5599], ["C", 0.0017, 0.836, 0.5623], ["C", 0.9991, 0.3339, 0.5598], ["Si", 0.1669, 0.6662, 0.5198], ["Si", 0.3323, 0.999, 0.5203], ["Si", 0.1661, 0.1674, 0.5204], ["Si", 0.3349, 0.5004, 0.5198], ["Si", 0.5004, 0.8337, 0.5191], ["Si", 0.4995, 0.3331, 0.5196], ["Si", 0.6657, 0.6657, 0.5204], ["Si", 0.8336, 0.0001, 0.5202], ["Si", 0.6675, 0.167, 0.5202], ["Si", 0.8314, 0.4992, 0.5203], ["Si", 0.0006, 0.8343, 0.5212], ["Si", 0.9997, 0.3332, 0.5202], ["C", 0.1667, 0.5, 0.507], ["C", 0.3333, 0.8333, 0.507], ["C", 0.1667, 1.0, 0.507], ["C", 0.3333, 0.3333, 0.507], ["C", 0.5, 0.6667, 0.507], ["C", 0.5, 0.1667, 0.507], ["C", 0.6667, 0.5, 0.507], ["C", 0.8333, 0.8333, 0.507], ["C", 0.6667, 1.0, 0.507], ["C", 0.8333, 0.3333, 0.507], ["C", 0.0, 0.6667, 0.507], ["C", 0.0, 0.1667, 0.507], ["Si", 0.1667, 0.5, 0.4675], ["Si", 0.3333, 0.8333, 0.4675], ["Si", 0.1667, 1.0, 0.4675], ["Si", 0.3333, 0.3333, 0.4675], ["Si", 0.5, 0.6667, 0.4675], ["Si", 0.5, 0.1667, 0.4675], ["Si", 0.6667, 0.5, 0.4675], ["Si", 0.8333, 0.8333, 0.4675], ["Si", 0.6667, 1.0, 0.4675], ["Si", 0.8333, 0.3333, 0.4675], ["Si", 0.0, 0.6667, 0.4675], ["Si", 0.0, 0.1667, 0.4675], ["C", 0.1667, 0.6667, 0.4543], ["C", 0.3333, 0.0, 0.4543], ["C", 0.1667, 0.1667, 0.4543], ["C", 0.3333, 0.5, 0.4543], ["C", 0.5, 0.8333, 0.4543], ["C", 0.5, 0.3333, 0.4543], ["C", 0.6667, 0.6667, 0.4543], ["C", 0.8333, 0.0, 0.4543], ["C", 0.6667, 0.1667, 0.4543], ["C", 0.8333, 0.5, 0.4543], ["C", 0.0, 0.8333, 0.4543], ["C", 0.0, 0.3333, 0.4543], ["Si", 0.1667, 0.6667, 0.4148], ["Si", 0.3333, 0.0, 0.4148], ["Si", 0.1667, 0.1667, 0.4148], ["Si", 0.3333, 0.5, 0.4148], ["Si", 0.5, 0.8333, 0.4148], ["Si", 0.5, 0.3333, 0.4148], ["Si", 0.6667, 0.6667, 0.4148], ["Si", 0.8333, 0.0, 0.4148], ["Si", 0.6667, 0.1667, 0.4148], ["Si", 0.8333, 0.5, 0.4148], ["Si", 0.0, 0.8333, 0.4148], ["Si", 0.0, 0.3333, 0.4148], ["C", 1.0, 0.5, 0.4018], ["C", 0.1667, 0.8333, 0.4018], ["C", 0.0, 0.0, 0.4018], ["C", 0.1667, 0.3333, 0.4018], ["C", 0.3333, 0.6667, 0.4018], ["C", 0.3333, 0.1667, 0.4018], ["C", 0.5, 0.5, 0.4018], ["C", 0.6667, 0.8333, 0.4018], ["C", 0.5, 1.0, 0.4018], ["C", 0.6667, 0.3333, 0.4018], ["C", 0.8333, 0.6667, 0.4018], ["C", 0.8333, 0.1667, 0.4018], ["Si", 1.0, 0.5, 0.3622], ["Si", 0.1667, 0.8333, 0.3622], ["Si", 0.0, 0.0, 0.3622], ["Si", 0.1667, 0.3333, 0.3622], ["Si", 0.3333, 0.6667, 0.3622], ["Si", 0.3333, 0.1667, 0.3622], ["Si", 0.5, 0.5, 0.3622], ["Si", 0.6667, 0.8333, 0.3622], ["Si", 0.5, 1.0, 0.3622], ["Si", 0.6667, 0.3333, 0.3622], ["Si", 0.8333, 0.6667, 0.3622], ["Si", 0.8333, 0.1667, 0.3622], ["C", 0.1667, 0.6667, 0.349], ["C", 0.3333, 0.0, 0.349], ["C", 0.1667, 0.1667, 0.349], ["C", 0.3333, 0.5, 0.349], ["C", 0.5, 0.8333, 0.349], ["C", 0.5, 0.3333, 0.349], ["C", 0.6667, 0.6667, 0.349], ["C", 0.8333, 0.0, 0.349], ["C", 0.6667, 0.1667, 0.349], ["C", 0.8333, 0.5, 0.349], ["C", 0.0, 0.8333, 0.349], ["C", 0.0, 0.3333, 0.349], ["H", 0.1667, 0.6667, 0.3267], ["H", 0.3333, 0.0, 0.3267], ["H", 0.1667, 0.1667, 0.3267], ["H", 0.3333, 0.5, 0.3267], ["H", 0.5, 0.8333, 0.3267], ["H", 0.5, 0.3333, 0.3267], ["H", 0.6667, 0.6667, 0.3267], ["H", 0.8333, 0.0, 0.3267], ["H", 0.6667, 0.1667, 0.3267], ["H", 0.8333, 0.5, 0.3267], ["H", 0.0, 0.8333, 0.3267], ["H", 0.0, 0.3333, 0.3267], ["Si", 0.0023, 0.5032, 1.0], ["Si", 0.1608, 0.8296, 0.9997], ["Si", 0.002, 0.0012, 0.9999], ["Si", 0.1709, 0.3323, 0.9994], ["Si", 0.3362, 0.6647, 0.0023], ["Si", 0.334, 0.1675, 0.0004], ["Si", 0.4998, 0.4979, 0.0008], ["Si", 0.6666, 0.8339, 0.0014], ["Si", 0.4979, 0.9943, 0.0009], ["Si", 0.6668, 0.3307, 0.9995], ["Si", 0.8314, 0.6653, 0.0003], ["Si", 0.8327, 0.1702, 0.9984], ["C", 0.1688, 0.6675, 0.0133], ["C", 0.331, 0.9977, 0.0117], ["C", 0.1672, 0.1661, 0.0136], ["C", 0.3334, 0.498, 0.014], ["C", 0.5012, 0.8322, 0.015], ["C", 0.5026, 0.3327, 0.0135], ["C", 0.6654, 0.6664, 0.0131], ["C", 0.8335, 0.0028, 0.0121], ["C", 0.6647, 0.1638, 0.0129], ["C", 0.8332, 0.4986, 0.0128], ["C", 0.9983, 0.8324, 0.0135], ["C", 0.0024, 0.3344, 0.0114], ["Si", 0.1668, 0.6668, 0.0527], ["Si", 0.3325, 0.9995, 0.0522], ["Si", 0.1666, 0.1666, 0.0526], ["Si", 0.333, 0.4992, 0.053], ["Si", 0.5006, 0.8333, 0.0535], ["Si", 0.5007, 0.3332, 0.0526], ["Si", 0.6662, 0.6665, 0.0527], ["Si", 0.8332, 0.0009, 0.0522], ["Si", 0.6663, 0.166, 0.0524], ["Si", 0.8331, 0.4997, 0.0524], ["Si", 0.9998, 0.8332, 0.0526], ["Si", 0.0006, 0.3333, 0.0519], ["C", 0.1667, 0.5, 0.0657], ["C", 0.3333, 0.8333, 0.0657], ["C", 0.1667, 1.0, 0.0657], ["C", 0.3333, 0.3333, 0.0657], ["C", 0.5, 0.6667, 0.0657], ["C", 0.5, 0.1667, 0.0657], ["C", 0.6667, 0.5, 0.0657], ["C", 0.8333, 0.8333, 0.0657], ["C", 0.6667, 1.0, 0.0657], ["C", 0.8333, 0.3333, 0.0657], ["C", 0.0, 0.6667, 0.0657], ["C", 0.0, 0.1667, 0.0657], ["Si", 0.1667, 0.5, 0.1052], ["Si", 0.3333, 0.8333, 0.1052], ["Si", 0.1667, 1.0, 0.1052], ["Si", 0.3333, 0.3333, 0.1052], ["Si", 0.5, 0.6667, 0.1052], ["Si", 0.5, 0.1667, 0.1052], ["Si", 0.6667, 0.5, 0.1052], ["Si", 0.8333, 0.8333, 0.1052], ["Si", 0.6667, 1.0, 0.1052], ["Si", 0.8333, 0.3333, 0.1052], ["Si", 0.0, 0.6667, 0.1052], ["Si", 0.0, 0.1667, 0.1052], ["C", 0.1667, 0.6667, 0.1184], ["C", 0.3333, 0.0, 0.1184], ["C", 0.1667, 0.1667, 0.1184], ["C", 0.3333, 0.5, 0.1184], ["C", 0.5, 0.8333, 0.1184], ["C", 0.5, 0.3333, 0.1184], ["C", 0.6667, 0.6667, 0.1184], ["C", 0.8333, 0.0, 0.1184], ["C", 0.6667, 0.1667, 0.1184], ["C", 0.8333, 0.5, 0.1184], ["C", 0.0, 0.8333, 0.1184], ["C", 0.0, 0.3333, 0.1184], ["Si", 0.1667, 0.6667, 0.1579], ["Si", 0.3333, 0.0, 0.1579], ["Si", 0.1667, 0.1667, 0.1579], ["Si", 0.3333, 0.5, 0.1579], ["Si", 0.5, 0.8333, 0.1579], ["Si", 0.5, 0.3333, 0.1579], ["Si", 0.6667, 0.6667, 0.1579], ["Si", 0.8333, 0.0, 0.1579], ["Si", 0.6667, 0.1667, 0.1579], ["Si", 0.8333, 0.5, 0.1579], ["Si", 0.0, 0.8333, 0.1579], ["Si", 0.0, 0.3333, 0.1579], ["C", 1.0, 0.5, 0.1709], ["C", 0.1667, 0.8333, 0.1709], ["C", 0.0, 0.0, 0.1709], ["C", 0.1667, 0.3333, 0.1709], ["C", 0.3333, 0.6667, 0.1709], ["C", 0.3333, 0.1667, 0.1709], ["C", 0.5, 0.5, 0.1709], ["C", 0.6667, 0.8333, 0.1709], ["C", 0.5, 1.0, 0.1709], ["C", 0.6667, 0.3333, 0.1709], ["C", 0.8333, 0.6667, 0.1709], ["C", 0.8333, 0.1667, 0.1709], ["Si", 1.0, 0.5, 0.2105], ["Si", 0.1667, 0.8333, 0.2105], ["Si", 0.0, 0.0, 0.2105], ["Si", 0.1667, 0.3333, 0.2105], ["Si", 0.3333, 0.6667, 0.2105], ["Si", 0.3333, 0.1667, 0.2105], ["Si", 0.5, 0.5, 0.2105], ["Si", 0.6667, 0.8333, 0.2105], ["Si", 0.5, 1.0, 0.2105], ["Si", 0.6667, 0.3333, 0.2105], ["Si", 0.8333, 0.6667, 0.2105], ["Si", 0.8333, 0.1667, 0.2105], ["C", 0.1667, 0.6667, 0.2237], ["C", 0.3333, 0.0, 0.2237], ["C", 0.1667, 0.1667, 0.2237], ["C", 0.3333, 0.5, 0.2237], ["C", 0.5, 0.8333, 0.2237], ["C", 0.5, 0.3333, 0.2237], ["C", 0.6667, 0.6667, 0.2237], ["C", 0.8333, 0.0, 0.2237], ["C", 0.6667, 0.1667, 0.2237], ["C", 0.8333, 0.5, 0.2237], ["C", 0.0, 0.8333, 0.2237], ["C", 0.0, 0.3333, 0.2237], ["H", 0.1667, 0.6667, 0.246], ["H", 0.3333, 0.0, 0.246], ["H", 0.1667, 0.1667, 0.246], ["H", 0.3333, 0.5, 0.246], ["H", 0.5, 0.8333, 0.246], ["H", 0.5, 0.3333, 0.246], ["H", 0.6667, 0.6667, 0.246], ["H", 0.8333, 0.0, 0.246], ["H", 0.6667, 0.1667, 0.246], ["H", 0.8333, 0.5, 0.246], ["H", 0.0, 0.8333, 0.246], ["H", 0.0, 0.3333, 0.246], ["O", 0.6271, 0.1238, 0.9252], ["Si", 0.4976, 0.8217, 0.9546], ["O", 0.5009, 0.8506, 0.6499], ["Si", 0.2473, 0.3828, 0.7158], ["Si", 0.6619, 0.5752, 0.87], ["In", 0.4606, 0.6533, 0.7522], ["In", 0.6408, 0.5726, 0.8024], ["O", 0.6551, 0.8351, 0.69], ["O", 0.4952, 0.461, 0.6076], ["O", 0.8224, 0.6641, 0.6072], ["Si", 0.0836, 0.752, 0.8168], ["O", 0.3047, 0.7199, 0.8769], ["O", 0.5112, 0.5498, 0.8829], ["O", 0.2246, 0.2422, 0.8021], ["O", 0.9064, 0.3872, 0.7327], ["Si", 0.5532, 0.8634, 0.8101], ["In", 0.5983, 0.0083, 0.6862], ["Si", 0.8059, 0.1782, 0.8062], ["O", 0.7702, 0.5863, 0.771], ["O", 0.3672, 0.3318, 0.9206], ["O", 0.2722, 0.3013, 0.8699], ["O", 0.0028, 0.0036, 0.9664], ["O", 0.8155, 0.2185, 0.7739], ["Si", 0.9706, 0.4479, 0.8413], ["O", 0.7721, 0.7299, 0.6566], ["O", 0.8371, 0.0094, 0.6533], ["O", 0.7217, 0.5072, 0.8933], ["O", 0.8272, 0.1913, 0.9643], ["O", 0.0075, 0.5789, 0.8195], ["O", 0.9509, 0.9249, 0.6926], ["Si", 0.0867, 0.6434, 0.6264], ["O", 0.9996, 0.0378, 0.6088], ["O", 0.7324, 0.4666, 0.6471], ["In", 0.8618, 0.8334, 0.9434], ["Si", 0.9973, 0.4307, 0.7041], ["O", 0.6461, 0.0359, 0.8108], ["O", 0.3643, 0.6769, 0.9682], ["O", 0.3999, 0.0036, 0.7565], ["O", 0.1465, 0.8542, 0.712], ["O", 0.8467, 0.6693, 0.7167], ["O", 0.9609, 0.6532, 0.9205], ["Si", 0.3081, 0.3205, 0.7747], ["Si", 0.0721, 0.6647, 0.9457], ["O", 0.2028, 0.8116, 0.7914], ["Si", 0.3453, 0.3329, 0.9534], ["O", 0.6724, 0.3195, 0.9653], ["O", 0.459, 0.8134, 0.7795], ["O", 0.5019, 0.9836, 0.6049], ["Si", 0.3359, 0.8462, 0.8548], ["Si", 0.8051, 0.8742, 0.6737], ["In", 0.5993, 0.013, 0.8913], ["O", 0.6739, 0.7469, 0.7483], ["O", 0.4356, 0.2697, 0.6538], ["O", 0.7148, 0.1055, 0.722], ["O", 0.1712, 0.7936, 0.6079], ["O", 0.3684, 0.6938, 0.6047], ["O", 0.2826, 0.5069, 0.907], ["O", 0.3691, 0.5588, 0.7149], ["O", 0.22, 0.3465, 0.7491], ["Si", 0.7443, 0.2525, 0.944], ["Si", 0.7998, 0.7056, 0.7478], ["O", 0.438, 0.4928, 0.7813], ["O", 0.7176, 0.9616, 0.8667], ["Si", 0.4567, 0.1623, 0.7428], ["O", 0.1004, 0.4165, 0.8434], ["O", 0.9868, 0.5117, 0.6052], ["O", 0.163, 0.5671, 0.6435], ["Si", 0.7645, 0.238, 0.7432], ["O", 0.3327, 0.4789, 0.6558], ["Si", 0.8359, 0.9174, 0.8768], ["Si", 0.8677, 0.5054, 0.9011], ["Si", 0.5062, 0.844, 0.6169], ["Si", 0.7205, 0.3524, 0.6711], ["O", 0.7761, 0.7493, 0.8665], ["O", 0.9795, 0.0134, 0.857], ["O", 0.1848, 0.829, 0.8439], ["O", 0.4844, 0.4785, 0.9667], ["O", 0.8563, 0.9339, 0.9097], ["O", 0.6559, 0.7894, 0.8101], ["Si", 0.1869, 0.4256, 0.6378], ["Si", 0.2258, 0.7578, 0.7125], ["O", 0.9271, 0.13, 0.8116], ["O", 0.8231, 0.6618, 0.9664], ["O", 0.4916, 0.9603, 0.9669], ["O", 0.1366, 0.8085, 0.9653], ["O", 0.335, 0.176, 0.6057], ["O", 0.0531, 0.2642, 0.6464], ["Si", 0.3546, 0.4165, 0.8934], ["O", 0.9573, 0.8656, 0.7484], ["O", 0.4194, 0.8052, 0.8308], ["O", 0.6158, 0.3018, 0.6062], ["O", 0.3801, 0.2365, 0.7594], ["O", 0.4789, 0.7984, 0.9205], ["O", 0.2015, 0.3353, 0.9655], ["O", 0.1917, 0.3879, 0.6051], ["O", 0.9596, 0.7912, 0.811], ["Si", 0.3251, 0.8455, 0.7694], ["O", 0.6421, 0.4999, 0.84], ["O", 0.8468, 0.3746, 0.921], ["O", 0.6353, 0.1833, 0.6633], ["O", 0.6269, 0.2625, 0.7485], ["O", 0.9385, 0.4954, 0.8719], ["O", 0.6512, 0.8325, 0.9655], ["O", 0.6495, 0.8408, 0.6055], ["In", 0.1251, 0.2418, 0.8394], ["O", 0.994, 0.6816, 0.6483], ["Si", 0.3145, 0.669, 0.9075], ["Si", 0.8285, 0.6364, 0.64], ["In", 0.4336, 0.673, 0.6758], ["O", 0.418, 0.1366, 0.7091], ["O", 0.8457, 0.165, 0.6076], ["Si", 0.4778, 0.3078, 0.6208], ["O", 0.0108, 0.5235, 0.9658], ["O", 0.3264, 0.3078, 0.7003], ["O", 0.1133, 0.6007, 0.7012], ["O", 0.0963, 0.3528, 0.7023], ["O", 0.3399, 0.1886, 0.9665], ["O", 0.2611, 0.7258, 0.7447], ["O", 0.884, 0.3935, 0.6791], ["In", 0.8859, 0.9244, 0.8178], ["Si", 0.9377, 0.1211, 0.6289], ["O", 0.6201, 0.3817, 0.694], ["Si", 0.9872, 0.8362, 0.7158], ["Si", 0.4479, 0.2734, 0.688], ["O", 0.8275, 0.3033, 0.8281], ["O", 0.3804, 0.8274, 0.697], ["O", 0.2048, 0.6831, 0.9274], ["O", 0.4386, 0.002, 0.8679]]}, "definitions": "The barrier for holes is the channel's valence edge less the insulator's, and that for electrons is the insulator's conduction edge less the channel's. By our own rule, the glass's valence edge passes over one filled level for every 20 anions, which in oxides usually puts it 0.2 to 0.7 eV under the highest, and with nitrogen can put it further. Its conduction edge passes over up to as many empty levels that are spread over fewer than ten atoms.", "run_times": ["r²SCAN and HSE06 on the channel's crystal (8 atoms): 8 s on 16 vCPUs (Intel Xeon).", "melt, quench and vibrations of the glass with PET-MAD, 6 runs (116 atoms): 4,463 to 4,695 s each on 4 vCPUs (AMD EPYC).", "r²SCAN relaxation of the glass in the DFT code, 6 runs (116 atoms): 132 to 743 s each on 16 vCPUs (AMD EPYC, Intel Xeon).", "levels of the glass in the DFT code, once with HSE06 and twice with dielectric-dependent PBE0, 6 runs (116 atoms): 223 to 407 s each on 16 vCPUs (AMD EPYC).", "melt and quench of the insulator on the channel with PET-MAD, 10 runs (296 atoms): 887 to 1,722 s each on 16 vCPUs (AMD EPYC, Intel Xeon).", "r²SCAN relaxation of the stack in the DFT code, 10 runs (392 atoms): 212 to 530 s each on 16 vCPUs (AMD EPYC, Intel Xeon)."]}